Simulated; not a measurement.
{"formula": "Nb2O5", "space_group": "C2/c", "property": "a dopant's or impurity's charge states, levels and formation energy", "of": {"defect": "C on O's site", "site": ["O", "8f", 0.1099, 0.4453, 0.9734]}, "series": ["Guests on O's site in Nb2O5 (C2/c)", "C on O's site in different crystals"], "results": {"r²SCAN": {"method": {"name": "r²SCAN supercell at one k-point, searched from several starting structures in PBEsol, corrected for its size, and set against HSE06's band edges, with the energies of the states that are stable or nearly so from a larger supercell of 168 atoms", "program": "VASP 6.6.1 for the supercells and the alignment of the band edges, and our DFT code for the host's permittivities, gap in HSE06 and competing phases, with our own scripts for the search, the relaxations and the size correction", "known_error": "As it's run here, against 16 measured levels of s and p elements on a site (12 in Si or Ge), this method was 0.09 eV off on average, or 7% of the gap (34% at worst), where guessing mid-gap is 31% off. That passed our mark. It gave no value for 2 more. The tests of the method as it's run here weren't blind: the calculation, and our rules for which values count, were refined after results on those cases had been seen, though nothing was fitted to them. Formation energies were checked only for 8 interstitial 3d metals in Si, and were 0.43 eV (16%) from measured ones on average, and mostly too low.", "formation_energies": "They are VASP's, all raised by 0.07 eV, which is our DFT code's difference from it on single points at a charge of +6, each with its own elements. That is because VASP's PAW files here are lighter."}, "values": {"host_band_gap_in_HSE06_eV": 4.06, "stable_charges": [6, 1, -2], "further_charges_may_be_stable": true, "transition_levels": [{"charges": "+6/+1", "above_valence_band_eV": 3.11, "below_conduction_band_eV": 0.95}, {"charges": "+1/-2", "above_valence_band_eV": 3.26, "below_conduction_band_eV": 0.8}], "formation_energy_with_fermi_level_at_valence_band_top_eV": {"+6": -14.5, "+4": -8.23, "+3": -4.74, "+2": -2.03, "+1": 1.04, "0": 4.37, "-1": 8.0, "-2": 10.84}, "formation_energy_with_fermi_level_in_mid_gap_eV": -2.32, "growth_for_these_energies": {"favours_the_defect": "most", "chemical_potentials_from_elements_at_0_K_eV": {"C": 0.0, "O": -3.19}, "in_equilibrium_with": ["elemental C", "solid Nb₁₂O₂₉ from the Materials Project"]}, "unpaired_electrons": {"+6": 0, "+1": 1, "-2": 0}, "capture_of_a_carrier": {"charge_before": -2, "captures": "hole", "zero_phonon_line_eV": 2.84, "relaxation_energy_eV": 0.92, "mean_phonon_energy_meV": 62, "huang_rhys_factor": null, "classical_barrier_to_nonradiative_capture_eV": 0.99, "emission_peak_if_radiative_eV": 1.91, "emission_width_at_300_K_eV": 0.62}}, "bader_charges": {"method": "Bader's partition of r²SCAN's density in our DFT code, on VASP's structures and spins, in units of e. They are usually much smaller than formal charges.", "by_the_cell's_charge": {"+6": {"guest": 2.39, "atom_that_it_replaces": -1.08, "nearest_neighbours": [{"element": "O", "count": 3, "in_the_perfect_crystal": -1.09}]}, "+1": {"guest": 0.2, "atom_that_it_replaces": -1.08, "nearest_neighbours": [{"element": "O", "count": 1, "in_the_perfect_crystal": -1.08}]}, "−2": {"guest": -1.16, "atom_that_it_replaces": -1.08, "nearest_neighbours": [{"element": "Nb", "count": 2, "mean_charge": 2.5, "in_the_perfect_crystal": 2.88}]}}}, "second_code": {"method": "Our DFT code repeated the stable states in r²SCAN as single points on VASP's structures and spins, with its own PAW files and its own energies of the elements. It then searched each for a lower electronic state, with the spin free and the atoms held. The structures, the band edges, any change in a larger supercell and any hydrogen-like estimate are taken from the first calculation, so those aren't checked.", "levels_above_valence_band": {"(+1/−2)": {"VASP_eV": 3.26, "dft_eV": 3.26, "difference_as_percent_of_the_gap": -0.2}}, "formation_energy_from_the_elements_in_mid_gap": {"VASP_eV": 0.81, "dft_eV": 0.87, "difference_as_percent": 8.4}, "search_by_charge": {"+6": "It found no state more than 0.05 eV lower.", "+1": "It found no state more than 0.05 eV lower.", "−2": "It found no state more than 0.05 eV lower."}}}, "HSE06": {"method": {"name": "HSE06 supercell at one k-point, with the atoms relaxed from where r²SCAN left them after a search in PBEsol, and corrected for its size, with r²SCAN's changes of energy in a larger supercell of 168 atoms", "program": "Our DFT code, after the semilocal runs in VASP 6.6.1, with our own scripts for the search, the relaxations and the size correction", "known_error": "As it's run here, against 18 measured levels of s and p elements on a site (13 in Si or Ge), this method was 0.08 eV off on average, or 9% of the gap (36% at worst), and mostly too high, where guessing mid-gap is 32% off. That passed our mark. The tests of the method as it's run here weren't blind: the calculation, and our rules for which values count, were refined after results on those cases had been seen, though nothing was fitted to them."}, "values": {"host_band_gap_eV": 4.08, "stable_charges": null, "transition_levels": [{"charges": "+6/+4", "above_valence_band_eV": null, "below_conduction_band_eV": null}, {"charges": "+4/+1", "above_valence_band_eV": 3.29, "below_conduction_band_eV": 0.79}, {"charges": "+1/-2", "above_valence_band_eV": 3.33, "below_conduction_band_eV": 0.75}]}}, "DD-RSH-CAM": {"method": {"name": "DD-RSH-CAM supercell at one k-point, with the atoms relaxed from where r²SCAN left them after a search in PBEsol, and corrected for its size, with r²SCAN's changes of energy in a larger supercell of 168 atoms", "program": "Our DFT code, after the semilocal runs in VASP 6.6.1, with our own scripts for the search, the relaxations and the size correction", "known_error": "As it's run here, against 16 measured levels of s and p elements on a site (13 in Si or Ge), this method was 0.10 eV off on average, or 10% of the gap (42% at worst), and mostly too high, where guessing mid-gap is 31% off. That passed our mark. It gave no value for 2 more. The tests of the method as it's run here weren't blind: the calculation, and our rules for which values count, were refined after results on those cases had been seen, though nothing was fitted to them."}, "values": {"host_band_gap_eV": 4.82, "stable_charges": null, "transition_levels": [{"charges": "+6/+4", "above_valence_band_eV": null, "below_conduction_band_eV": null}, {"charges": "+4/+1", "above_valence_band_eV": 3.9, "below_conduction_band_eV": 0.92}, {"charges": "+1/-2", "above_valence_band_eV": 3.9, "below_conduction_band_eV": 0.91}]}}}, "formation_energy_from_the_elements_in_mid_gap": {"about": "The guest comes from its element at 0 K, and any atom that it replaces returns to its own, so no compound limits their chemical potentials. The Fermi level is in the middle of HSE06's gap, and each method has its own lowest charge there. The elements have r²SCAN's structures and magnetic orders in each method, but for weak moments and moves worth under 0.05 eV, and any change that r²SCAN found in a larger supercell is added in each. Unless it's noted otherwise, the r²SCAN and rev-vdW-DF2 values are VASP's, shifted by our DFT code's difference from it on single points in r²SCAN. The HSE06 value comes from the same code and supercells as its levels, with no dispersion forces. The rev-vdW-DF2 value comes from single points in VASP on r²SCAN's structures and spins, at each charge within 0.5 eV of the lowest in r²SCAN. HSE06's and rev-vdW-DF2's formation energies haven't been checked against measurements.", "r²SCAN": {"program": "VASP, shifted towards our DFT code", "charge": 6, "energy_eV": 0.87}, "HSE06": {"program": "our DFT code", "charge": 6, "energy_eV": 0.24, "by_charge_with_fermi_level_at_valence_band_top_eV": {"+6": -12.0}}, "rev-vdW-DF2": {"program": "VASP, shifted towards our DFT code", "charge": 6, "energy_eV": 1.3}, "agreement": {"on_the_sign": "they agree", "spread_eV": 1.06, "spread_as_percent_of_the_mean_size": 132}}, "explaining_quantities": {"about": "These are for the first supercell, and the charges that came out stable, except those whose energy is only an estimate. Each functional relaxes from the last one's structure, and stops once it's predicted to gain under 8 meV more (16 in r²SCAN, after its first step), so distances may be a few hundredths of an Å off its own minimum, or still the last one's. One k-point can split bonds that should be equal, by as much as 6% for a soft centre in a narrow gap, and so a splitting of that size doesn't show a real distortion. A guest's move off its site may be false too. Orbitals are Kohn–Sham ones at the supercell's one k-point, which misses the band edges, and count from that functional's own valence-band top with no correction for the cell's charge, so they aren't transition levels. The nearest atoms needn't all be bonded.", "host_band_edges_on_r²SCAN's_structure_with_the_mean_potentials_aligned": {"r²SCAN": {"valence_band_top_eV": 0.0, "conduction_band_bottom_eV": 3.01}, "HSE06": {"valence_band_top_eV": -0.7, "conduction_band_bottom_eV": 3.36}}, "host_static_permittivity_in_r²SCAN_principal_values": [17.1, 30.3, 58.0], "r²SCAN": {"moments_and_shares": "within VASP's atomic spheres", "nearest_atoms_of_the_replaced_atom_Å": {"Nb": [1.82, 2.07]}, "by_charge": {"+6": {"nearest_atoms_Å": {"O": [1.3, 1.31]}, "guest_off_its_site_Å": 1.83, "largest_move_of_a_host_atom_Å": 2.59, "the_cell's_moment_μB": 0, "highest_filled_orbital": {"eV": -0.09, "percent_on_the_guest": 0}, "lowest_empty_orbital": {"eV": 3.03, "percent_on_the_guest": 0}}, "+1": {"nearest_atoms_Å": {"Nb": [2.05]}, "guest_off_its_site_Å": 0.91, "largest_move_of_a_host_atom_Å": 0.79, "the_cell's_moment_μB": 1, "moment_on_the_guest_μB": 0.15, "highest_filled_orbital": {"eV": 2.2, "percent_on_the_guest": 14}, "lowest_empty_orbital": {"eV": 2.99, "percent_on_the_guest": 6}}, "-2": {"nearest_atoms_Å": {"Nb": [1.87, 1.9]}, "guest_off_its_site_Å": 0.36, "largest_move_of_a_host_atom_Å": 0.29, "the_cell's_moment_μB": 0, "highest_filled_orbital": {"eV": 1.36, "percent_on_the_guest": 26}, "lowest_empty_orbital": {"eV": 3.1, "percent_on_the_guest": 0}}}}, "HSE06": {"moments_and_shares": "Hirshfeld's and Voronoi's, in our DFT code", "nearest_atoms_of_the_replaced_atom_Å": {"Nb": [1.78, 2.07]}, "by_charge": {"+6": {"is_settled": false, "nearest_atoms_Å": {"O": [1.28, 1.32]}, "guest_off_its_site_Å": 1.92, "largest_move_of_a_host_atom_Å": 2.56, "the_cell's_moment_μB": 0, "highest_filled_orbital": {"eV": -0.13, "percent_on_the_guest": 0}, "lowest_empty_orbital": {"eV": 4.26, "percent_on_the_guest": 0}}, "+4": {"is_settled": false, "nearest_atoms_Å": {"O": [1.31]}, "guest_off_its_site_Å": 1.65, "largest_move_of_a_host_atom_Å": 0.67, "the_cell's_moment_μB": 0, "highest_filled_orbital": {"eV": 0.52, "percent_on_the_guest": 28}, "lowest_empty_orbital": {"eV": 4.24, "percent_on_the_guest": 3}}, "+1": {"is_settled": false, "nearest_atoms_Å": {"Nb": [2.01]}, "guest_off_its_site_Å": 0.93, "largest_move_of_a_host_atom_Å": 0.81, "the_cell's_moment_μB": 1, "moment_on_the_guest_μB": 0.24, "highest_filled_orbital": {"eV": 2.5, "percent_on_the_guest": 26}, "lowest_empty_orbital": {"eV": 4.11, "percent_on_the_guest": 13}}, "-2": {"is_settled": false, "nearest_atoms_Å": {"Nb": [1.84, 1.88]}, "guest_off_its_site_Å": 0.36, "largest_move_of_a_host_atom_Å": 0.29, "the_cell's_moment_μB": 0, "highest_filled_orbital": {"eV": 1.64, "percent_on_the_guest": 44}, "lowest_empty_orbital": {"eV": 4.25, "percent_on_the_guest": 0}}}}, "DD-RSH-CAM": {"moments_and_shares": "Hirshfeld's and Voronoi's, in our DFT code", "nearest_atoms_of_the_replaced_atom_Å": {"Nb": [1.77, 2.06]}, "by_charge": {"+6": {"is_settled": false, "nearest_atoms_Å": {"O": [1.28, 1.31]}, "guest_off_its_site_Å": 1.96, "largest_move_of_a_host_atom_Å": 2.55, "the_cell's_moment_μB": 0, "highest_filled_orbital": {"eV": -0.13, "percent_on_the_guest": 0}, "lowest_empty_orbital": {"eV": 5.04, "percent_on_the_guest": 0}}, "+4": {"is_settled": false, "nearest_atoms_Å": {"O": [1.29]}, "guest_off_its_site_Å": 1.64, "largest_move_of_a_host_atom_Å": 0.68, "the_cell's_moment_μB": 0, "highest_filled_orbital": {"eV": 0.73, "percent_on_the_guest": 31}, "lowest_empty_orbital": {"eV": 5.04, "percent_on_the_guest": 2}}, "+1": {"is_settled": false, "nearest_atoms_Å": {"Nb": [2.01]}, "guest_off_its_site_Å": 0.97, "largest_move_of_a_host_atom_Å": 0.83, "the_cell's_moment_μB": 1, "moment_on_the_guest_μB": 0.19, "highest_filled_orbital": {"eV": 2.74, "percent_on_the_guest": 23}, "lowest_empty_orbital": {"eV": 4.91, "percent_on_the_guest": 11}}, "-2": {"is_settled": false, "nearest_atoms_Å": {"Nb": [1.83, 1.87]}, "guest_off_its_site_Å": 0.35, "largest_move_of_a_host_atom_Å": 0.3, "the_cell's_moment_μB": 0, "highest_filled_orbital": {"eV": 1.91, "percent_on_the_guest": 46}, "lowest_empty_orbital": {"eV": 5.02, "percent_on_the_guest": 0}}}}}, "structure": {"host": {"relaxed_in": "r²SCAN", "relaxed_by": "our DFT code", "cell": {"a": 12.795, "b": 4.893, "c": 5.577, "beta": 104.55}, "sites": [["Nb", "8f", 0.1403, 0.2423, 0.2512], ["O", "4e", 0, 0.1056, 0.25], ["O", "8f", 0.1099, 0.4453, 0.9734], ["O", "8f", 0.2055, 0.07, 0.6279]], "starting_structure": "a measured one from the Crystallography Open Database"}, "defect_in_r²SCAN": {"supercell_vectors_Å": [[6.397, -7.339, 0.03], [-7.823, -2.446, 5.362], [-4.971, -7.339, -5.421]], "the_16_nearest_atoms_from_the_guest_by_charge_Å": {"+6": [["O", -0.78, 0.6, -0.8], ["O", 0.82, 0.63, 0.79], ["O", -0.01, -1.31, 0.04], ["O", 0.7, -0.69, -2.61], ["O", -1.82, 1.5, 1.58], ["O", 2.67, -0.83, -0.67], ["O", -0.72, -0.77, 2.69], ["O", -2.82, -0.9, 0.71], ["O", 0.01, 3.06, -0.1], ["Nb", -1.84, 2.48, 0.05], ["Nb", 1.86, -2.5, 0.04], ["Nb", -1.1, -0.22, -2.94], ["Nb", -1.94, -2.52, 0.01], ["Nb", 1.09, -0.22, 3.0], ["Nb", 1.81, 2.7, 0.4], ["O", -2.13, -1.58, -2.01]], "+1": [["O", -1.23, 0.3, -0.05], ["Nb", 0.92, -1.2, 1.39], ["Nb", 1.57, 1.35, -1.38], ["O", 0.15, 0.37, 2.53], ["O", -0.94, -1.96, 1.38], ["O", -0.22, 2.13, -1.5], ["O", 1.85, 2.14, 0.66], ["O", -1.27, -0.21, -2.63], ["Nb", -2.0, 1.47, -1.65], ["O", -0.21, -2.79, -1.44], ["O", 1.51, 0.25, -2.83], ["Nb", -2.69, -1.3, 1.32], ["O", 3.19, 0.3, -0.65], ["O", 2.67, -0.26, 2.0], ["O", -0.93, 2.95, 1.33], ["O", 1.93, -2.71, 0.57]], "-2": [["Nb", 0.27, -0.79, 1.68], ["Nb", 0.84, 1.5, -0.81], ["O", -2.64, 0.72, 0.58], ["O", -1.54, -1.6, 1.76], ["O", -0.83, -2.53, -1.02], ["O", 1.03, 0.74, -2.56], ["O", -0.83, 2.57, -1.0], ["O", -1.91, 0.16, -2.18], ["O", 2.8, 0.79, -0.29], ["O", 1.32, -2.41, 1.06], ["O", 1.27, 2.51, 1.08], ["O", -0.45, 0.71, 2.91], ["O", 2.01, -1.68, -1.62], ["O", 2.08, 0.06, 2.38], ["Nb", -2.51, 1.69, -0.97], ["Nb", 0.98, -3.2, -0.92]]}}}, "notes": {"on all the methods": ["Charges from +6 to −2 were calculated, in a supercell of 70 atoms whose images lie 9.7 Å apart. There, at one mean-value k-point, away from Γ, VASP relaxed 298 defect structures with PBEsol, and then, with r²SCAN, the best at each charge that the defect held. A relaxation stops, often at its first step in the second functional, once it is predicted to gain under 4 meV more in the first or 8 meV in the second (16 after its first step), and that gain is counted. One that runs out of steps may have up to 50 meV left. The size correction (after Kumagai and Oba) uses a static permittivity of 17 to 58 by axis. Of the structures in PBEsol, 68 began from random distortions on the reported site, at charges of +6, +4, +2, +1, 0, −1 and −2, and three of these came to no usable end. Where PBEsol left other forms near the best there, the lowest few were relaxed in r²SCAN too. Last, twelve in PBEsol began from the best structure of a nearby charge. That stage found no clearly lower state that is counted. Since the first supercell's size can decide between close structures, five more of them, at charges of +6 and +4, were relaxed in r²SCAN in a larger one too. For the charge +6 such a structure lies 0.65 eV (16% of HSE06's gap) below the earlier choice there, and 0.09 eV above it in the first supercell. It takes that one's place in both cells. A structure that was replaced didn't go on to the hybrids, in which it could be the lower. Each of three sites of O had its own search through the charges. The numbers here are for the site O2, on which the defect costs least in r²SCAN, to within 0.05 eV, at a charge of +6.", "The levels on the other sites are only for information, and are from r²SCAN's energies in the first supercell, counted from HSE06's valence-band top. On O3 it costs 3.02 eV more in mid-gap, and has (+4/0) at 3.11 eV; (0/−2) at 3.11 eV. On O1 it costs 0.51 eV more in mid-gap, and has (+6/−2) unsettled at 3.16 eV. So a lower state on another site may have been missed.", "Only the nearest neighbours are listed, so longer bonds may be left out.", "An element's sites are numbered in the order in which the structure lists them.", "Every value leaves out spin–orbit coupling, which in r²SCAN hardly changes the host's gap.", "The host was relaxed with its symmetry kept. On a coarser k-mesh that both codes took, VASP's gap with the supercell's PAW files differs from our DFT code's in HSE06 by −0.085 eV (−2.1%), and in DD-RSH-CAM by −0.088 eV (−1.8%). The conduction-band bottom is set by our DFT code's gap, so depths below it from VASP's cells would change by as much against VASP's own.", "DD-RSH-CAM's share of exact exchange comes from the electronic permittivity in r²SCAN, and wasn't made self-consistent. Fitted to the screening in the random-phase approximation on r²SCAN's bands, its inverse range is 1.41 Å⁻¹.", "The search can still miss a lower structure. In 91 settled defects of a random sample, twelve further random starting structures at each charge that they held lowered the least energy at some Fermi level by over 0.1 eV in 11, in r²SCAN's first supercell. The median of those falls was 0.4 eV (17% of the gap), and the largest 1.9 eV. Counting unstable charges too, 27 of 424 states fell by over 0.1 eV. This record's values include no such further random structures.", "To scale any error here, 0.1 eV is 2.5% of this crystal's gap in HSE06. The tests and other runs of ours that the methods' notes cite mostly used earlier builds of the programs."], "on r²SCAN": ["Aligned by the mean electrostatic potential, HSE06's valence-band top lies 0.70 eV below r²SCAN's, and its conduction-band bottom 0.35 eV above r²SCAN's, whose gap is 3.01 eV with the supercell's settings. Unless it is said below, a deep level stays put while those edges move, so its depth changes by that edge's shift.", "With r²SCAN, VASP also relaxed the states that are stable or nearly so in a larger supercell, of 168 atoms whose images lie 12.8 Å apart, and corrected them likewise. That changed their energies by +0.67 eV at +6, +0.75 eV at +5, +0.44 eV at +4, +0.26 eV at +3, +0.12 eV at +2, +0.05 eV at +1, −0.02 eV at 0, −0.01 eV at −1 and +0.04 eV at −2. The results include those changes, while the structures and the relaxation that follows a capture are the first cell's. Any other charge takes the change of the nearest one that was repeated, or of that one's earlier structure where the larger cell chose another. Counting from the valence-band top, and with the structures that the larger cell chose, the first cell alone gave (+6/+1) unsettled at 3.23 eV; (+1/−2) at 3.27 eV. A still larger cell might move the formation energy by up to as much again, either way.", "The level (+6/+1) is where those two charges cross, but the charge +5 may be stable between them, since its electron might trap itself in so polar a crystal, and no distortion that would trap it was calculated. Whatever that state's energy, the charges +6 and +4 cross 3.14 eV above the valence-band top and 0.92 eV below the conduction-band bottom. The charge of +1 may not be stable at all, since the state at a charge of +5 may lie lower. The level (+1/−2) takes more than one electron at once (negative U), and there the charge 0 lies 0.06 eV higher and −1 lies 0.43 eV higher.", "At a charge of −2, it has 2 Nb at 1.89 Å, where O had 2 Nb at 1.80 to 2.07 Å, and lies 0.4 Å off the site.", "At a charge of −2 the defect can capture a hole from the valence-band top, which frees 2.84 eV. The atoms then move, by 4.4 amu^½ Å in mass-weighted distance, and give 0.92 eV to phonons, so the emission peaks at 1.91 eV. Of that relaxation, 0.25 eV is the correction for the cell's size, mostly for the ions' polarisation beyond it. The motion and its forces are only those within the cell. By the forces that set off that motion, the phonons' mean energy is 62 meV. That makes the band 0.56 eV wide at half its height in the cold, and 0.62 eV at 300 K. The two states' parabolas cross 0.99 eV up, which is the classical barrier to capture without light. Any error in HSE06's gap passes into these energies. This capture is at the level (−1/−2), 2.84 eV above the valence-band top and 1.22 eV below the conduction-band bottom. That isn't among the levels above, since the state at a charge of −1 misses being stable by 0.43 eV where it comes nearest. In that state, with one unpaired electron and 71% of the atoms' spin on one C and one Nb, it has 2 Nb at 1.92 to 2.06 Å, where O had 2 Nb at 1.80 to 2.07 Å. Stiff modes rule the phonons' mean energy, and far softer ones the atoms' motion, so that Huang–Rhys factor can't be trusted. The hole is taken from its band's edge, though by this method it first traps itself in this crystal, by 0.42 eV, which would lower the zero-phonon line by as much. In our tests of an earlier version of this method in GaN, emission peaks were 0.15 to 0.9 eV too low, or 4 to 26% of its gap.", "At a charge of +6 at least one starting structure didn't settle, or moved atoms too far out for this cell, and is left out. At a charge of +6 the correction for the cell's size is 1.2 eV. It takes the charge as a point, and hasn't been tested here at so high a charge, so what rests on that state is less sure than usual.", "These further numbers aren't settled. By r²SCAN's own states, at +6, +5, +4, +3, +2, +1, 0, −1 and −2, (+6/+1) lies 0.95 eV below the conduction-band bottom, and (+6/+5) lies 1.17 eV inside the conduction band.", "O₂ is taken as no richer than at 1000 K and 1 bar, and all else is at 0 K. With the Fermi level less than 2.42 eV above the valence-band top its energy is below zero, so it would form until it had pushed the Fermi level back.", "In such a compound of Nb, HSE06's gap may be too wide as well as too narrow, and the levels' depths err with it. The edges' error also passes into the formation energies of charged states, and of those with a shallow or localised carrier.", "The chemical potentials rest on energies at 0 K in r²SCAN, by our DFT code, of the elements, the host and any competing phases, each relaxed within its symmetry and searched for lower magnetic states in small cells. Those phases were picked from lists of known and predicted crystals by earlier calculations and learned potentials' estimates, so one may have been missed. Unmeasured cells that seem to be only the host with a little of the guest weren't counted."], "on HSE06": ["Our DFT code then relaxed the perfect cell and ten of the defect's structures in HSE06, on the same lattice. The perfect cell's atoms moved by up to 0.11 Å, which gained 1.05 eV, and the defect's structures were given the same moves beforehand. The valence-band top and the gap of 4.08 eV are HSE06's by our DFT code for the crystal's own cell, whose atoms were relaxed likewise, but on a k-mesh and with its symmetry kept. That widened the gap by 0.02 eV.", "At each structure's end our DFT code searched for a lower electronic state, with the net spin free. The atoms were held in that search, so it can miss a state that is lower only once they have moved. For the states that count it found none more than 0.03 eV lower.", "With r²SCAN, VASP also relaxed the states that are stable or nearly so in a larger supercell, of 168 atoms whose images lie 12.8 Å apart, and corrected them likewise. That changed their energies by +0.67 eV at +6, +0.75 eV at +5, +0.44 eV at +4, +0.26 eV at +3, +0.12 eV at +2, +0.05 eV at +1, −0.02 eV at 0, −0.01 eV at −1 and +0.04 eV at −2. HSE06 wasn't run in that cell, and its energies at those charges are given the same changes. Any other charge takes the change of the nearest one that was repeated, or of that one's earlier structure where the larger cell chose another.", "As the Fermi level rises through the gap, the defect's charge seems to go from +6 to +4, then +1, then −2. (+6/+4) isn't settled: at a charge of +5, its electron might trap itself in so polar a crystal, and no distortion that would trap it was calculated. Whatever that state's energy, the charges +6 and +4 cross 3.17 eV above the valence-band top and 0.91 eV below the conduction-band bottom. The charge of +4 may not be stable at all, since the state at a charge of +5 may lie lower. (+4/+1) lies 3.29 eV above the valence-band top and 0.79 eV below the conduction-band bottom. It takes more than one electron at once (negative U), and there the charge +3 lies 0.54 eV higher and +2 lies 0.11 eV higher. (+1/−2) lies 3.33 eV above the valence-band top and 0.75 eV below the conduction-band bottom. It takes more than one electron at once (negative U), and there the charge 0 lies 0.10 eV higher and −1 lies 0.42 eV higher.", "Counting from the valence-band top, the study from r²SCAN's energies, in HSE06's gap of 4.06 eV on r²SCAN's structure, has (+6/+1) unsettled at 3.11 eV; (+1/−2) at 3.26 eV.", "At a charge of −2, it has 2 Nb at 1.84 to 1.88 Å, where O had 2 Nb at 1.76 to 2.07 Å, and lies 0.4 Å off the site.", "The defect's own relaxation in HSE06 gained 0.89 eV at +6, 0.22 eV at +5, 0.17 eV at +4, 0.35 eV at +3, 0.27 eV at +2, 0.21 eV at +1, 0.17 eV at 0, 0.04 eV at −1 and 0.08 eV at −2.", "The following capture's numbers are only for information, and aren't settled, since one of its two states isn't counted as stable. At a charge of −2 the defect can capture a hole from the valence-band top, which frees 2.91 eV. The atoms then move, by 4.3 amu^½ Å in mass-weighted distance, and give 1.13 eV to phonons, so the emission peaks at 1.78 eV. Of that relaxation, 0.27 eV is the correction for the cell's size, mostly for the ions' polarisation beyond it. The motion and its forces are only those within the cell. By the forces that set off that motion, the phonons' mean energy is 63 meV, and so the Huang–Rhys factor is 18. That makes the band 0.63 eV wide at half its height in the cold, and 0.69 eV at 300 K. The two states' parabolas cross 0.71 eV up, which is the classical barrier to capture without light. Any error in HSE06's gap passes into these energies. This capture is at the level (−1/−2), 2.91 eV above the valence-band top and 1.17 eV below the conduction-band bottom. That isn't among the levels above, since the state at a charge of −1 misses being stable by 0.42 eV where it comes nearest. In that state, with one unpaired electron and 75% of the atoms' spin on one C and one Nb, it has 2 Nb at 1.89 to 2.08 Å, where O had 2 Nb at 1.76 to 2.07 Å.", "At a charge of +6 at least one starting structure didn't settle, or moved atoms too far out for this cell, and is left out. At a charge of +6 the correction for the cell's size is 1.3 eV. It takes the charge as a point, and hasn't been tested here at so high a charge, so what rests on that state is less sure than usual.", "These further numbers aren't settled. By HSE06's own states, at +6, +5, +4, +3, +2, +1, 0, −1 and −2, (+6/+5) lies 1.12 eV inside the conduction band.", "In such a compound of Nb, HSE06's gap may be too wide as well as too narrow, and the levels' depths err with it."], "on DD-RSH-CAM": ["Our DFT code then relaxed the perfect cell and ten of the defect's structures in DD-RSH-CAM, on the same lattice. The perfect cell's atoms moved by up to 0.15 Å, which gained 1.88 eV, and the defect's structures were given the same moves beforehand. The valence-band top and the gap of 4.82 eV are DD-RSH-CAM's by our DFT code for the crystal's own cell, whose atoms were relaxed likewise, but on a k-mesh and with its symmetry kept. That hardly changed the gap. DD-RSH-CAM's share of exact exchange falls from 100% at short range to 18% at long range, which is the inverse of the crystal's electronic permittivity, and is half way between at 0.3 Å. Where a band edge is made of d levels whose shell isn't full, DD-RSH-CAM's gap can be far too wide: by 1 to 3 eV in the monoxides from MnO to NiO (Liu et al., 2020, J. Phys.: Condens. Matter 32, 015502). In our tests it is 0.7 eV too wide in TiO₂, whose shell is empty, and in LiCoO₂, whose cobalt has no moment, it is 6.5 eV where HSE06 gives 4.2.", "At each structure's end our DFT code searched for a lower electronic state, with the net spin free. The atoms were held in that search, so it can miss a state that is lower only once they have moved. For the states that count it found none more than 0.03 eV lower.", "With r²SCAN, VASP also relaxed the states that are stable or nearly so in a larger supercell, of 168 atoms whose images lie 12.8 Å apart, and corrected them likewise. That changed their energies by +0.67 eV at +6, +0.75 eV at +5, +0.44 eV at +4, +0.26 eV at +3, +0.12 eV at +2, +0.05 eV at +1, −0.02 eV at 0, −0.01 eV at −1 and +0.04 eV at −2. DD-RSH-CAM wasn't run in that cell, and its energies at those charges are given the same changes. Any other charge takes the change of the nearest one that was repeated, or of that one's earlier structure where the larger cell chose another.", "As the Fermi level rises through the gap, the defect's charge seems to go from +6 to +4, then +1, then −2. (+6/+4) isn't settled: at a charge of +5, its electron might trap itself in so polar a crystal, and no distortion that would trap it was calculated. Whatever that state's energy, the charges +6 and +4 cross 3.75 eV above the valence-band top and 1.07 eV below the conduction-band bottom. The charge of +4 may not be stable at all, since the state at a charge of +5 may lie lower. (+4/+1) lies 3.90 eV above the valence-band top and 0.92 eV below the conduction-band bottom. It takes more than one electron at once (negative U), and there the charge +3 lies 0.65 eV higher and +2 lies 0.22 eV higher. (+1/−2) lies 3.90 eV above the valence-band top and 0.91 eV below the conduction-band bottom. It takes more than one electron at once (negative U), and there the charge 0 lies 0.09 eV higher and −1 lies 0.40 eV higher.", "Counting from the valence-band top, the study from r²SCAN's energies, in HSE06's gap of 4.1 eV, has (+6/+1) unsettled at 3.11 eV; (+1/−2) at 3.26 eV. That puts (+1/−2) 0.80 eV below HSE06's conduction-band bottom.", "At a charge of −2, it has 2 Nb at 1.83 to 1.87 Å, where O had 2 Nb at 1.75 to 2.07 Å, and lies 0.4 Å off the site.", "The defect's own relaxation in DD-RSH-CAM gained 1.74 eV at +6, 0.41 eV at +5, 0.31 eV at +4, 0.74 eV at +3, 0.59 eV at +2, 0.48 eV at +1, 0.37 eV at 0, 0.06 eV at −1 and 0.14 eV at −2.", "The following capture's numbers are only for information, and aren't settled, since one of its two states isn't counted as stable. At a charge of −2 the defect can capture a hole from the valence-band top, which frees 3.50 eV. The atoms then move, by 4.4 amu^½ Å in mass-weighted distance, and give 1.22 eV to phonons, so the emission peaks at 2.28 eV. Of that relaxation, 0.28 eV is the correction for the cell's size, mostly for the ions' polarisation beyond it. The motion and its forces are only those within the cell. By the forces that set off that motion, the phonons' mean energy is 64 meV, and so the Huang–Rhys factor is 19. That makes the band 0.66 eV wide at half its height in the cold, and 0.72 eV at 300 K. The two states' parabolas cross 1.1 eV up, which is the classical barrier to capture without light. Any error in DD-RSH-CAM's gap passes into these energies. This capture is at the level (−1/−2), 3.50 eV above the valence-band top and 1.31 eV below the conduction-band bottom. That isn't among the levels above, since the state at a charge of −1 misses being stable by 0.40 eV where it comes nearest. In that state, with one unpaired electron and 54% of the atoms' spin on one C, it has 2 Nb at 1.88 to 2.08 Å, where O had 2 Nb at 1.75 to 2.07 Å.", "At a charge of +6 at least one starting structure didn't settle, or moved atoms too far out for this cell, and is left out. At a charge of +6 the correction for the cell's size is 1.3 eV. It takes the charge as a point, and hasn't been tested here at so high a charge, so what rests on that state is less sure than usual.", "These further numbers aren't settled. By DD-RSH-CAM's own states, at +6, +5, +4, +3, +2, +1, 0, −1 and −2, (+6/+5) lies 1.04 eV inside the conduction band.", "At a charge of +6 it has moved so far that it is really an interstitial beside a vacancy."]}, "run_times": ["HSE06 single point, with a search for lower states, in our DFT code, 2 runs (70 atoms): 700 to 929 s each on 8 vCPUs (AMD EPYC, Intel Xeon).", "HSE06 relaxation, with a search for lower states, in our DFT code, 11 runs (70 atoms): 254 to 1,896 s each on 8 vCPUs (AMD EPYC, Intel Xeon).", "HSE06 band edges of the host in our DFT code (14 atoms): 23 s on 16 vCPUs (AMD EPYC).", "HSE06 relaxation of the host's own cell in our DFT code (14 atoms): 71 s on 8 vCPUs (AMD EPYC).", "HSE06 band edges of the host in our DFT code (14 atoms): 105 s on 8 vCPUs (Intel Xeon).", "DD-RSH-CAM single point, with a search for lower states, in our DFT code, 2 runs (70 atoms): 759 to 1,077 s each on 8 vCPUs (AMD EPYC, Intel Xeon).", "DD-RSH-CAM relaxation, with a search for lower states, in our DFT code, 11 runs (70 atoms): 1,022 to 4,850 s each on 8 vCPUs (AMD EPYC, Intel Xeon).", "DD-RSH-CAM band edges of the host in our DFT code (14 atoms): 26 s on 16 vCPUs (AMD EPYC).", "DD-RSH-CAM relaxation of the host's own cell in our DFT code (14 atoms): 243 s on 8 vCPUs (Intel Xeon).", "DD-RSH-CAM band edges of the host in our DFT code (14 atoms): 176 s on 8 vCPUs (Intel Xeon).", "HSE06 single point of a reference in our DFT code, 2 runs (2 to 4 atoms): 10 to 24 s each on 8 vCPUs (AMD EPYC).", "r²SCAN single point, with a search for lower states, in our DFT code, 4 runs (70 atoms): 42 to 190 s each on 8 vCPUs (AMD EPYC, Intel Xeon).", "r²SCAN single point of a reference in our DFT code, 2 runs (2 to 4 atoms): 4 to 9 s each on 8 vCPUs (AMD EPYC)."]}